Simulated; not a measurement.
{"formula": "Zr2S3", "space_group": "C2/m", "property": "relaxed structure and formation energy", "method": {"name": "r²SCAN", "program": "dft", "known_error": "On compounds other than oxides and halides in our tests, it missed measured formation enthalpies by 0.06 eV per atom and volumes by 1.6% on average. Its competing phases and elements may have used any of our builds. Put on one zero, their energies agreed within 0.13 meV per atom in nine of ten, but about one magnetic run in fifty ended in another state."}, "notes": ["The hull is built from a list of measured and predicted phases of these elements, in the same method. Most of those were relaxed by a learned potential and then loosely by DFT, which in a few left the potential's cell as it was.", "In our tests the cohesive energies of 22 transition metals missed by 0.4 eV per atom on average, and a compound carries its elements' errors in proportion.", "The states at the Fermi level are averaged over about 0.1 eV.", "A label such as Zr1 counts that element's sites, in the structure's order.", "The formation energy is relative to ω-Zr (lower in r²SCAN than its usual form) and orthorhombic S₈."], "caution": "Some of these results are doubtful; see the notes after them.", "values": {"formation_energy_eV_per_atom": -1.867, "energy_above_hull_meV_per_atom": 0, "cohesive_energy_eV_per_atom": 5.92, "band_gap_eV": 0.0, "states_at_fermi_level_per_eV_per_atom": 0.47, "unenhanced_sommerfeld_coefficient_mJ_per_K2_per_mol_of_atoms": 1.1, "density_g_per_cm3": 4.51, "volume_Å3_per_atom": 20.52, "magnetic_order": "none", "dimensions_of_bonding": 3, "is_polar": false, "nearest_neighbours_Å": {"Zr–S": 2.53}, "neighbours": {"Zr1": "6 S (2 at 2.56 and 4 at 2.62 Å) [ZrS₆ octahedron]", "Zr2": "6 S (4 at 2.56 and 2 at 2.59 Å) [ZrS₆ octahedron]", "Zr3": "6 S (2 at 2.53 and 4 at 2.63 Å) [ZrS₆ octahedron, angles 87 to 95°]", "S1": "4 Zr (1 at 2.56, 1 at 2.59 and 2 at 2.63 Å)", "S2": "4 Zr at 2.53 to 2.63 Å"}, "shortest_distances_of_other_pairs_Å": {"Zr–Zr": 3.54}, "lowest_mixture_of_other_formulas": [{"formula": "Zr5S8", "space_group": "R-3m", "share_of_atoms": 0.867, "formation_energy_eV_per_atom": -1.854, "structure_is_by_analogy": true}, {"formula": "ZrS", "space_group": "P-6m2", "share_of_atoms": 0.133, "formation_energy_eV_per_atom": -1.859, "structure_is_by_analogy": true}], "energy_above_that_mixture_meV_per_atom": -12}, "measured": ["Measured on Zr2S3 (cubic): density 4.29 g/cm³ (theoretical density).", "Measured on Zr2S3 (phase not stated): density 4.29 g/cm³."], "structure": {"cell": {"a": 6.296, "b": 10.891, "c": 6.34, "beta": 109.24}, "sites": [["Zr", "2a", 0, 0, 0], ["Zr", "2d", 0, 0.5, 0.5], ["Zr", "4g", 0, 0.3246, 0], ["S", "4i", 0.2506, 0, 0.7536], ["S", "8j", 0.2488, 0.3318, 0.7396]], "relaxed_in": "r²SCAN", "before_relaxation": {"source": "a calculated one, made by putting other elements into a structure from the Materials Project or the Crystallography Open Database and relaxing it with the learned potential PET-OMat", "space_group": "C2/m", "cell": {"a": 6.259, "b": 10.852, "c": 6.377, "beta": 109.19}, "sites": [["Zr", "2a", 0, 0, 0], ["Zr", "2d", 0, 0.5, 0.5], ["Zr", "4g", 0, 0.3264, 0], ["S", "4i", 0.2466, 0, 0.7488], ["S", "8j", 0.2489, 0.3308, 0.7384]]}}, "notes_on_the_results": {"notes": ["A learned potential took the relaxation's first steps, and DFT finished it. Its relaxation looked for no distortion of lower symmetry, except any that an order of spins or orbitals brings. A separate calculation of its harmonic phonons, in the same method, gave an imaginary mode. That may mean that the crystal would distort at 0 K, but in a metal or a magnet it can also be only an error of that calculation. These values are for the structure as given.", "Through their 6 S, Zr1 and Zr3 each share edges with 8 Zr, and corners with 2 Zr (Zr–S–Zr 176 to 179°). Through its 6 S, Zr2 shares edges with 6 Zr, and corners with 6 Zr (Zr–S–Zr 176 to 179°).", "Learned potentials relaxed some other structures of this formula and put them higher, and DFT didn't calculate them, so one may still be lower. The nearest is in space group R-3, and is estimated to lie about 40 meV per atom higher.", "The relaxed crystal is itself among the listed phases, one built by analogy with a form of Zr₂Se₃.", "No lower state came from starting with parallel or opposed spins."]}, "run_times": {"relaxation_and_ground_state": ["r²SCAN single point, 3 runs (10 atoms): from 9 s (180 k-points, light settings) to 12 s (60 k-points, spin-polarised) on 4 vCPUs (AMD EPYC), summing to 30 s.", "r²SCAN single point, 9 runs: from 7 s (10 atoms, 180 k-points, spin-polarised, light settings) to 14 s (20 atoms, 90 k-points, spin-polarised, light settings) on 16 vCPUs, summing to 88 s.", "r²SCAN relaxation, 2 runs (10 atoms): 15 s (192 k-points, 6 steps) and 22 s (8×8×8 k-mesh, 4 steps) on 16 vCPUs.", "r²SCAN single point with band energies (10 atoms, 240 k-points, bands at 306 k-points): 12 s on 16 vCPUs (AMD EPYC).", "Together these used 39 vCPU-minutes."]}}